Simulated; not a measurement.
{"formula": "La6PdAu2", "space_group": "P2_1/c", "property": "relaxed structure and formation energy", "method": {"name": "r²SCAN", "program": "our DFT code", "known_error": "On alloys and other crystals with few anions or none in our tests, it missed measured formation enthalpies by 0.05 eV per atom and volumes by 1.5% on average. Its competing phases and elements may have used any of our builds. Put on one zero, their energies agreed within 0.13 meV per atom in nine of ten, but about one magnetic run in fifty ended in another state."}, "notes": ["The values with spin–orbit coupling rest on a further run, with no atom moved and the spins started along c. All the others leave it out. In our tests on six compounds, our DFT code and VASP differed by 0.01 eV per atom on average in the coupling's effect on the formation energy.", "The hull is built from a list of measured and predicted phases of these elements, in the same method. Most of those were relaxed by a learned potential and then loosely by DFT, which in a few left the potential's cell as it was.", "In our tests the cohesive energies of 22 transition metals missed by 0.4 eV per atom on average, and a compound carries its elements' errors in proportion.", "The states at the Fermi level are averaged over about 0.1 eV.", "A label such as La1 counts that element's sites, in the structure's order.", "The formation energy is relative to double hcp La, fcc Pd (ferromagnetic in r²SCAN, unlike the real metal; the moments lower that metal by about 10 meV per Pd atom) and fcc Au.", "Our list of phases has no other structure of this formula, so none was compared."], "caution": "Some of these results are doubtful; see the notes after them.", "structure": {"cell": {"a": 7.046, "b": 7.674, "c": 12.508, "beta": 120.19}, "sites": [["La", "4e", 0.1069, 0.0359, 0.2604], ["La", "4e", 0.2404, 0.6677, 0.0659], ["La", "4e", 0.3956, 0.194, 0.0684], ["Pd", "2a", 0, 0, 0], ["Au", "4e", 0.3308, 0.1129, 0.7717]], "relaxed_in": "r²SCAN", "before_relaxation": {"source": "a calculated one from the Alexandria database", "space_group": "P2_1/c", "cell": {"a": 6.836, "b": 7.802, "c": 12.421, "beta": 119.89}, "sites": [["La", "4e", 0.1081, 0.0397, 0.2603], ["La", "4e", 0.2266, 0.6635, 0.0595], ["La", "4e", 0.4025, 0.2006, 0.0664], ["Pd", "2a", 0, 0, 0], ["Au", "4e", 0.3404, 0.1122, 0.7723]]}}, "values": {"formation_energy_eV_per_atom": -0.547, "energy_above_hull_meV_per_atom": 70, "cohesive_energy_eV_per_atom": 4.38, "band_gap_eV": 0.0, "states_at_fermi_level_per_eV_per_atom": 1.04, "unenhanced_sommerfeld_coefficient_mJ_per_K2_per_mol_of_atoms": 2.44, "density_g_per_cm3": 7.58, "volume_Å3_per_atom": 32.48, "magnetic_order": "ferromagnetic", "kind_of_order_is_decided_in_this_method": false, "net_moment_μB_per_formula_unit": 1.22, "formation_energy_with_spin_orbit_eV_per_atom": -0.562, "band_gap_with_spin_orbit_eV": 0.0, "states_at_fermi_level_with_spin_orbit_per_eV_per_atom": 1.02, "dimensions_of_bonding": 3, "is_polar": false, "nearest_neighbours_Å": {"La–Pd": 2.88, "La–Au": 3.06}, "neighbours": {"La1": "1 Pd at 2.96 Å, 2 Au at 3.09 and 3.12 Å and 11 La at 3.78 to 4.23 Å", "La2": "1 Pd at 2.94 Å, 2 Au at 3.15 and 3.17 Å and 11 La at 3.78 to 4.22 Å [1 more Au at 4.14 Å]", "La3": "1 Pd at 2.88 Å, 3 Au (1 at 3.06, 1 at 3.17 and 1 at 3.56 Å) and 10 La at 3.79 to 4.23 Å", "Pd": "6 La (2 at 2.88, 2 at 2.94 and 2 at 2.96 Å) [octahedron]", "Au": "7 La (6 at 3.06 to 3.17 and 1 at 3.56 Å)"}, "lowest_mixture_of_other_formulas": [{"formula": "La2Au", "space_group": "Pnma", "share_of_atoms": 0.667, "formation_energy_eV_per_atom": -0.632, "structure_is_from": "the Materials Project"}, {"formula": "La7Pd3", "space_group": "P6_3mc", "share_of_atoms": 0.278, "formation_energy_eV_per_atom": -0.534, "structure_is_from": "the Materials Project"}, {"formula": "LaPd", "space_group": "Cmcm", "share_of_atoms": 0.056, "formation_energy_eV_per_atom": -0.844, "structure_is_from": "the Materials Project"}], "energy_above_that_mixture_meV_per_atom": 70}, "notes_on_the_results": {"notes": ["DFT reaches this structure both by itself and after a learned potential has taken the relaxation's first steps. No distortion of lower symmetry was looked for, except any that an order of spins or orbitals brings, so the crystal may be unstable against one.", "The magnetic order is undecided, since a rougher run with opposed spins, which are slight within the atomic spheres, ended near or below parallel spins and wasn't followed up. DFT often gives a metal weak moments that the real one lacks, so this one's may not be real."]}, "run_times": {"relaxation_and_ground_state": ["The learned potential PET-MAD, first guess at the structure, which DFT may not use (18 atoms): 8 s on 4 vCPUs (AMD EPYC).", "Our DFT code, r²SCAN single point, 2 runs (18 atoms, 24 k-points, spin-polarised): 2.6 to 3.3 min each on 4 vCPUs (Intel Xeon).", "Our DFT code, r²SCAN single point, 13 runs (18 atoms): from 25 s (60 k-points, light settings) to 4.8 min (60 k-points, spin-polarised, light settings) on 16 vCPUs (Intel Xeon), summing to 22 min.", "Our DFT code, r²SCAN relaxation, 3 runs (18 atoms): from 42 s (72 k-points, 6 steps) to 4.2 min (72 k-points, spin-polarised, 7 steps) on 16 vCPUs (Intel Xeon), summing to 7.0 min.", "Our DFT code, r²SCAN single point with band energies (18 atoms, 168 k-points, bands at 136 k-points, spin-polarised): 5.6 min on 16 vCPUs (Intel Xeon).", "Our DFT code, r²SCAN single point with density of states (18 atoms, 36 k-points, 288-point k-mesh for the density of states, spin-polarised): 90 s on 16 vCPUs (Intel Xeon).", "Our DFT code, r²SCAN+SOC single point with density of states (18 atoms, 36 k-points, 288-point k-mesh for the density of states): 8.9 min on 16 vCPUs (Intel Xeon).", "Together these used 12 vCPU-hours."]}}